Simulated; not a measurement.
{"formula": "MgAl2O4", "space_group": "R3m", "property": "effective masses", "method": {"name": "r²SCAN without spin–orbit coupling or phonons, as the bare bands' conductivity masses, averaged over each edge's carriers at 300 K", "program": "The DFT code and BoltzTraP2 26.3.1", "known_error": "We have no test on bands as narrow as its holes', whose masses depend strongly on the functional, and whose real carriers often hop as small polarons, while in our tests the electrons' masses of 12 semiconductors were 8% off HSE06's."}, "notes": ["A carrier's mass is the harmonic mean over directions.", "The distance to the next band is the least at one k-point, among the states within 0.1 eV of the edge.", "Values are capped at 50 mₑ. A heavier mass is only rough, and the interpolation's noise can make it far too light.", "The remaining notes are on the crystal's structure and ground state.", "The gap in r²SCAN is typically 20 to 30% too narrow, by our tests."], "values": {"electron_mass_mₑ": 0.46, "electron_masses_by_direction_mₑ": {"in the ab plane": 0.42, "along c": 0.57}, "electron_density_of_states_mass_mₑ": 0.44, "effective_density_of_conduction_states_at_300_K_per_cm3": 7.4e+18, "conduction_bottom_at": "Γ", "distance_to_the_next_conduction_band_eV": 0.56, "hole_mass_mₑ": 7.0, "hole_masses_by_direction_mₑ": {"in the ab plane": 4.7, "along c": "over 50"}, "hole_density_of_states_mass_mₑ": 11, "effective_density_of_valence_states_at_300_K_per_cm3": 9.4e+20, "valence_top_at": "Γ", "distance_to_the_next_valence_band_eV": 0.0}, "structure": {"cell": {"a": 5.701, "c": 56.127}, "sites": [["Mg", "3a", 0, 0, 0], ["Mg", "3a", 0, 0, 0.0605], ["Mg", "3a", 0, 0, 0.1549], ["Mg", "3a", 0, 0, 0.3114], ["Mg", "3a", 0, 0, 0.4046], ["Mg", "3a", 0, 0, 0.561], ["Mg", "3a", 0, 0, 0.8106], ["Mg", "3a", 0, 0, 0.9051], ["Al", "3a", 0, 0, 0.2496], ["Al", "3a", 0, 0, 0.5002], ["Al", "3a", 0, 0, 0.656], ["Al", "3a", 0, 0, 0.7504], ["Al", "9b", 0.1623, 0.8377, 0.1138], ["Al", "9b", 0.1621, 0.8379, 0.8639], ["Al", "9b", 0.1639, 0.8361, 0.3637], ["Al", "9b", 0.1642, 0.8358, 0.6142], ["O", "3a", 0, 0, 0.0953], ["O", "3a", 0, 0, 0.2165], ["O", "3a", 0, 0, 0.3453], ["O", "3a", 0, 0, 0.4669], ["O", "3a", 0, 0, 0.5961], ["O", "3a", 0, 0, 0.7176], ["O", "3a", 0, 0, 0.8454], ["O", "3a", 0, 0, 0.9637], ["O", "9b", 0.1463, 0.8537, 0.6774], ["O", "9b", 0.1604, 0.8396, 0.1782], ["O", "9b", 0.1597, 0.8403, 0.4282], ["O", "9b", 0.1634, 0.8366, 0.9281], ["O", "9b", 0.1793, 0.8207, 0.048], ["O", "9b", 0.1803, 0.8197, 0.5487], ["O", "9b", 0.1804, 0.8196, 0.7985], ["O", "9b", 0.1857, 0.8143, 0.3003]], "relaxed_in": "r²SCAN", "starting_structure": "a calculated one from the Materials Project"}, "ground_state": {"method": "r²SCAN", "program": "dft", "energy_above_hull_meV_per_atom": 31, "magnetic_order": "none"}, "notes_on_the_results": {"notes": ["Holes, whose edge lies at Γ: 4.70 mₑ in the ab plane and over 25000 along c, with a harmonic mean of 7.04. Their density-of-states mass, with all bands and valleys, is 11.2 mₑ. Two bands meet at the edge, to within 5 meV.", "The remaining notes are on the crystal's structure and ground state.", "The crystal lies 31 meV per atom above another structure of this formula, a measured one (COD 9005807) in space group Fd-3m."]}, "run_times": {"this_property": ["r²SCAN single point with band energies, 5 runs (56 atoms, 16 k-points): from 19 s (bands at 16 k-points) to 4.5 min (bands at 320 k-points) on 16 vCPUs (Intel Xeon), summing to 12 min.", "r²SCAN single point with band energies (56 atoms, 16 k-points, bands at 1 k-point): 23 s on 4 vCPUs (Intel Xeon).", "BoltzTraP2, band interpolation and Boltzmann transport (56 atoms, 10 bands, 234 irreducible k-points): 3 s on 4 vCPUs (AMD EPYC).", "Together these used 3.1 vCPU-hours."]}}